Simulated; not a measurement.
{"defect": "a dangling bond on Si, backed by three C", "passivant": "N in place of the Si", "place": "0.8 Å into the 4H-SiC from interface 2, 4H-SiC(11-20) under SiO₂", "stack": "SiO₂ on 4H-SiC(11-20)", "series": ["one dangling bond's passivants (at H164, a dangling bond on Si, backed by three C) in a stack of SiO₂ on 4H-SiC(11-20), by the passivant"], "model": "The clean cell has 247 atoms and is 10.7 × 10.1 Å in the plane. It repeats 15 Å of 4H-SiC and 11 Å of amorphous SiO₂, with no vacuum. In the plane the 4H-SiC has r²SCAN's lattice constant (a = 3.078 Å). The film is one small, fully bonded network of about 2.2 g/cm³, which stands in for the glass. Interface 1 has seven Si–O, four C–Si and three C–O bonds to the film. Interface 2 has seven Si–O, five C–Si and two C–O bonds to the film. The cell is one of 48 networks that were annealed by switching bonds under a model of springs, with four H atoms on chosen sorts of site. The learned potential PET-MAD relaxed the lowest, and r²SCAN chose among eight for a low energy, a clean gap, a small field in the channel and a usual density. The cell was aged until 47 anneals and pushes with PET-MAD proposed nothing that r²SCAN put 0.01 eV lower. r²SCAN then relaxed its atoms and its period. A real interface has many local structures, and this is only one.", "method": "Plane-wave PAW DFT in our DFT code, with waves that fade out about a cutoff of 510 eV and end at 561, the one k-point (¼, ¼, ¼) and 0.01 eV of Gaussian smearing. The meta-GGA r²SCAN and the screened hybrid HSE06 each relaxed all the atoms, at a fixed lattice. The learned potential PET-MAD, which knows no charge, relaxed 12 starts of the bare defect and 17 with the passivant, and proposed their forms. Rough neutral single points, and then the relaxed states' orbitals, suggested which charges could be stable with the Fermi level between about -1.6 and 4.7 eV on HSE06's scale below. No charge past ±4 was tried, nor past ±2 in a cell that differs from the clean one only by an O atom or an added H. r²SCAN relaxed the likeliest forms, and any that were built by rule, with the charge +1, 0 or −1 when bare and +4, +2, +1, 0, −1 or −2 with the passivant. HSE06 relaxed the lowest of them, and further starts. Each charge's lowest state was then solved again with a free spin and a search for lower electronic states. A charge counts only if it stays at the defect, and its periodic images are removed by this study's own solution of Komsa and Pasquarello's model for layered dielectrics. The single points are only of the charges that HSE06 holds. So small a cell can't show a shallow level. A layer's band edges are calculated apart, in the same functional on a k-mesh, and lined up by the potential at its inner atoms. They are the bulk material's, and lack a thin layer's confinement, though a monolayer's are those of the lone sheet. A crystal's have r²SCAN's shift from spin–orbit coupling, which nothing else has, and a glass's lie in the tails of its bands. No energy has vibrations or temperature.", "known_errors": "Against 10 measured activation energies of H₂'s reaction with dangling bonds and of the H's loss, with zero-point terms, HSE06 was 0.35 eV off on average (16% of their size). That missed our marks, but beat predicting no change between like cases. The others' mean misses were: HISS 0.36 eV (17%), r²SCAN 0.39 eV (18%). At the Si and Ge of a channel, its barriers counted from H₂ in the gas were on average 0.33 eV too low (21%), and its energies to free an H atom 0.48 eV too high (18%). Some of the measured barriers count from H₂ dissolved in the oxide, which could move that first error by 0.1 eV (6%) either way. Those are all in Si, SiGe, SiC or SiO₂, and no other material's, passivant's or step's energy was checked. r²SCAN's anharmonic X–H stretches were on average 2.6% from 12 measured ones, some of them on free surfaces. That failed our check, as it did no better between like cases than predicting no change. Against 10 measured levels of dangling bonds at Si and SiC under SiO₂, HSE06 was 0.58 eV off on average (28% of the gap). That failed our check, as it did no better between like cases than predicting no change. On Si its +1/0 levels were on average 0.31 eV too low (28%), and its 0/−1 levels 0.13 eV too high (12%). On SiC those of a C adatom over a second-layer C, which may not be the measured centre, were 2.01 eV too high (62%). On the hollow site, which was tried afterwards, its +1/0 level was 0.43 eV too low (13%), and its 0/−1 level 0.92 eV too high (28%). Against 46 measured levels of main-group defects in bulk crystals, placed in the middle of such stacks' channels, HSE06 gave a value for 43, and was 0.13 eV off on average (7% of the gap). That missed our marks, but beat predicting no change between like cases. Against 24 measured levels of transition metals placed likewise, HSE06 was 0.18 eV off on average (13% of the gap). That passed our check. Against 9 measured levels in insulators, which are less surely assigned, HSE06 gave a value for 7, and was 0.54 eV off on average (8% of the insulator's calculated gap), mostly too low. That missed our marks, but beat predicting no change between like cases. Against 36 measured valence offsets at insulators, HSE06 was 0.73 eV off on average (36% of their size), mostly too low. That missed our marks, but beat predicting no change between like cases. HSE06's isotropic hyperfine couplings were a median of 22% from 9 measured ones. That missed our marks, but beat predicting no change between like cases. A 4×4 k-mesh moved r²SCAN's formation energies of seven defects by up to 0.03 eV (about 1%) in a stack on Si that is 12 Å wide, and a Si vacancy's by 0.18 eV (about 5%) in one of 11 Å. The search for forms had one round unless the method says two, and it can miss a lower one, above all in a glass. After one round, a harder search put some charge over 0.1 eV lower in r²SCAN in 18 of 70 random defects, by 0.55 eV on average (19% of those formation energies) and up to 1.3. After two, a third round did so in 8 of 50 others, by 0.47 eV on average (23% of those formation energies) and up to 1.0. A state with fewer than two unpaired electrons had our DFT code's light search for lower electronic states, and its standard one lowered none of 180 such states. In 139 defects, VASP's r²SCAN levels on the same structures differed by 0.02 eV on average (0.8% of the first layer's HSE06 gap). In 73 cases drawn at random, a wider search from another seed found a passivated form over 0.1 eV lower in r²SCAN for 21, by up to 3.44 eV (74% of its binding energy). In 69 cases, VASP's r²SCAN binding energy on the same structures differed by 0.03 eV on average (0.5%).", "notes": ["Where a charge has rebonded, that goes into its binding and reaction energies too.", "With the passivant: In HSE06's charge −2 every held start rebonded, so that the defect left the site at which it was made, or spread into the glass. A level to a charge that stayed includes that rearrangement, which needn't be undone when the carrier returns.", "With the passivant: At a level outside the gap of 4H-SiC, one of the two charges would in time give its carrier to those bands. It stays at the defect here, since this thin cell's gap is wider or its own atoms hold it."], "conventions": "Edges, levels and orbitals count from each functional's own valence edge of 4H-SiC, where that layer comes nearest to the bare defect. A built-in field makes that edge vary with depth, which moves any energy that changes the charge. A binding energy is what it takes to remove the passivant, and a reaction energy is negative where passivation gives energy off. A solid element has its r²SCAN structure, a dense k-mesh, and no spin unless it's Cr, Mn, Fe, Co or Ni. An energy at an edge or at mid-gap has the Fermi level there in 4H-SiC, and each defect in its lowest held charge. Atoms keep their numbers in the clean stack, added ones follow those, and z runs across the layers. Each near atom is at its periodic image nearest the defect, so a bond may cross the cell's edge. An IAO charge is an atom's charge in our DFT code's intrinsic atomic orbitals.", "band_edges_eV": {"HSE06": {"4H-SiC": {"valence": 0.0, "conduction": 3.13}, "amorphous SiO₂": {"valence": -2.11, "conduction": 5.36}}, "HISS": {"4H-SiC": {"valence": 0.0, "conduction": 3.67}, "amorphous SiO₂": {"valence": -2.43, "conduction": 6.11}}, "TASK": {"4H-SiC": {"valence": 0.0, "conduction": 2.96}, "amorphous SiO₂": {"valence": -1.93, "conduction": 6.57}}, "r²SCAN": {"4H-SiC": {"valence": 0.0, "conduction": 2.6}, "amorphous SiO₂": {"valence": -1.69, "conduction": 4.68}}, "G₀W₀ from HSE06, in the bulk crystal, on HSE06's scale, with no like correction to the defect's levels": {"known_error": "G₀W₀'s edges aren't shown to be better than the hybrids'. It has no vertex terms or vibrations, its gap of Si is 1.41 eV, or 26% over the 1.12 measured at room temperature, and a start from r²SCAN made seven crystals' gaps 6 to 15% narrower.", "4H-SiC": {"valence": -0.68, "conduction": 3.01}}}, "reaction_energy_at_mid-gap_eV": {"exchanging atoms with N₂ molecules and Si": {"HSE06": 2.36, "HISS": 2.57, "r²SCAN": 2.32}}, "effect on the gap of 4H-SiC": {"bare, it has a deep level in the gap; with the passivant, it has a deep level in the gap": ["HSE06", "HISS", "r²SCAN"], "bare, it has a deep level in the gap; with the passivant, it has a deep level in the gap, with a charge that has rebonded": ["TASK"]}, "lowest_held_charges_as_the_Fermi_level_rises_through_that_gap": {"bare": {"HSE06": ["+1", "0", "−1"], "HISS": ["+1", "0", "−1"], "TASK": ["+1", "0", "−1"], "r²SCAN": ["+1", "0", "−1"]}, "passivated": {"HSE06": ["+1", "0"], "HISS": ["+1", "0"], "TASK": ["+1", "0", "−1", "−2"], "r²SCAN": ["+1", "0"]}}, "charge_transition_levels_eV": {"bare": {"+1/0": {"HSE06": 1.69, "HISS": 1.98, "TASK": 1.42, "r²SCAN": 1.24}, "0/−1": {"HSE06": 2.94, "HISS": 3.43, "TASK": 2.84, "r²SCAN": 2.57}}, "passivated": {"+2/+1": {"HSE06": -0.11, "HISS": -0.14, "TASK": -0.13}, "+1/0": {"HSE06": 0.99, "HISS": 1.22, "TASK": 0.71, "r²SCAN": 0.67}, "0/−1, which are never the lowest together in HSE06": {"HSE06": 3.38, "HISS": 3.76, "TASK": 2.77, "r²SCAN": 2.72}, "0/−2": {"HSE06": 3.31, "HISS": 3.72, "TASK": 2.85, "r²SCAN": 2.8}, "−1/−2, which are never the lowest together in HSE06": {"HSE06": 3.25, "HISS": 3.68, "TASK": 2.94, "r²SCAN": 2.88}}}, "agreement_of_the_functionals": {"all_give_the_reaction_with_the_elements_one_sign": true}, "bare_at_mid-gap_in_HSE06": [{"charge": "+1", "net_spin_moment_mu_B": 0, "atoms": [{"atom": "Si9", "bonds_angstrom": {"C28": 1.79, "C10": 1.804, "C16": 1.81}, "bond_angles_degrees": [116.4, 116.6, 121.7], "iao_charge": 1.18, "iao_charge_in_the_clean_stack": 0.91}], "largest_move_of_a_host_atom_angstrom": {"within 5 Å": 0.28, "beyond": 0.13}, "localised_orbitals": [{"eV": 2.23, "spin": "both", "filling": 0.0, "share_on_the_near_atoms": 0.79, "largest_shares": {"Si9": 0.39, "C28": 0.06, "C16": 0.06}}], "included_correction_for_periodic_images_eV": 0.1}], "passivated_in_HSE06": [{"charge": "+2", "net_spin_moment_mu_B": 0, "atoms": [{"atom": "N248", "bonds_angstrom": {"C28": 1.44, "C16": 1.453, "C10": 1.49}, "bond_angles_degrees": [117.2, 119.6, 121.7], "iao_charge": 0.09}], "new_bonds_angstrom": {"C10–N248": 1.49, "C16–N248": 1.45, "C28–N248": 1.44}, "largest_move_of_a_host_atom_angstrom": {"within 5 Å": 0.38, "beyond": 0.12}, "localised_orbitals": [{"eV": 0.19, "spin": "both", "filling": 0.0, "share_on_the_near_atoms": 0.75, "largest_shares": {"N248": 0.23, "C28": 0.1, "C16": 0.1, "C10": 0.06}}], "included_correction_for_periodic_images_eV": 0.31}, {"charge": "+1", "net_spin_moment_mu_B": 1, "atoms": [{"atom": "N248", "bonds_angstrom": {"C28": 1.491, "C10": 1.514, "C16": 1.518}, "bond_angles_degrees": [116.6, 119.1, 121.1], "iao_charge": 0.0}], "new_bonds_angstrom": {"C10–N248": 1.51, "C16–N248": 1.52, "C28–N248": 1.49}, "largest_move_of_a_host_atom_angstrom": {"within 5 Å": 0.32, "beyond": 0.12}, "hirshfeld_spins": {"N248": 0.42, "C28": 0.08, "C16": 0.07}, "hyperfine_couplings_MHz": [{"atom": "N248", "isotope": "N-14", "isotropic": 40.7, "principal_values": [11.9, 12.0, 98.1]}, {"atom": "Si41", "isotope": "Si-29", "isotropic": -37.3, "principal_values": [-52.9, -29.7, -29.4]}, {"atom": "Si29", "isotope": "Si-29", "isotropic": -35.6, "principal_values": [-49.7, -28.7, -28.5]}, {"atom": "C28", "isotope": "C-13", "isotropic": -11.1, "principal_values": [-20.7, -18.3, 5.6]}], "localised_orbitals": [{"eV": 1.2, "spin": "down", "filling": 0.0, "share_on_the_near_atoms": 0.82, "largest_shares": {"N248": 0.36, "C28": 0.08, "C16": 0.07, "C10": 0.07}}], "included_correction_for_periodic_images_eV": 0.1}, {"charge": "0", "net_spin_moment_mu_B": 0, "atoms": [{"atom": "N248", "bonds_angstrom": {"C28": 1.539, "C10": 1.551, "C16": 1.566}, "bond_angles_degrees": [114.1, 116.3, 118.3], "iao_charge": -0.27}], "new_bonds_angstrom": {"C10–N248": 1.55, "C16–N248": 1.57, "C28–N248": 1.54}, "largest_move_of_a_host_atom_angstrom": {"within 5 Å": 0.3, "beyond": 0.1}, "localised_orbitals": [{"eV": 0.72, "spin": "both", "filling": 1.0, "share_on_the_near_atoms": 0.8, "largest_shares": {"N248": 0.36, "C28": 0.08, "C16": 0.07, "C10": 0.07}}], "included_correction_for_periodic_images_eV": 0.0, "near_atoms_angstrom": {"N248": [0.0, 0.0, 0.0], "C28": [-0.82, -0.66, 1.12], "C10": [-0.07, 1.55, -0.08], "C16": [1.41, -0.59, -0.33], "Si41": [-0.06, -0.11, 2.78], "Si166": [1.62, -0.13, -2.3], "Si29": [2.56, -0.06, 1.18], "Si23": [0.82, 2.38, 1.36], "Si180": [0.85, 2.28, -1.54], "Si21": [-2.69, -0.14, 1.15], "Si3": [-1.84, 2.29, -0.25], "O200": [0.62, 1.13, -2.66], "Si27": [-0.96, -2.62, 1.13], "Si15": [1.6, -2.57, -0.23], "C48": [1.71, -0.71, 2.76], "C42": [-0.08, 1.77, 2.86], "C14": [-0.05, -3.41, -0.38]}}, {"charge": "−1", "net_spin_moment_mu_B": 1, "atoms": [{"atom": "N248", "bonds_angstrom": {"C28": 1.479, "C10": 1.492}, "bond_angles_degrees": [122.6], "iao_charge": -0.33}], "new_bonds_angstrom": {"C10–N248": 1.49, "C28–N248": 1.48}, "largest_move_of_a_host_atom_angstrom": {"within 5 Å": 0.24, "beyond": 0.12}, "hirshfeld_spins": {"N248": 0.51, "C16": 0.12}, "hyperfine_couplings_MHz": [{"atom": "N248", "isotope": "N-14", "isotropic": 57.3, "principal_values": [24.8, 25.2, 122.0]}, {"atom": "C16", "isotope": "C-13", "isotropic": 38.7, "principal_values": [23.5, 23.7, 69.0]}, {"atom": "Si21", "isotope": "Si-29", "isotropic": -60.6, "principal_values": [-68.7, -57.2, -55.9]}, {"atom": "Si3", "isotope": "Si-29", "isotropic": -48.4, "principal_values": [-56.5, -44.6, -44.0]}], "localised_orbitals": [{"eV": 0.67, "spin": "down", "filling": 1.0, "share_on_the_near_atoms": 0.74, "largest_shares": {"N248": 0.3, "C10": 0.12, "C28": 0.11, "C16": 0.05}}, {"eV": 0.78, "spin": "up", "filling": 1.0, "share_on_the_near_atoms": 0.72, "largest_shares": {"N248": 0.26, "C16": 0.11, "C28": 0.1, "C10": 0.07}}, {"eV": 1.47, "spin": "down", "filling": 1.0, "share_on_the_near_atoms": 0.75, "largest_shares": {"C16": 0.4, "N248": 0.14}}, {"eV": 1.79, "spin": "up", "filling": 1.0, "share_on_the_near_atoms": 0.75, "largest_shares": {"C16": 0.37, "N248": 0.21}}, {"eV": 3.77, "spin": "down", "filling": 0.0, "share_on_the_near_atoms": 0.59, "largest_shares": {"N248": 0.29, "C16": 0.08}}], "included_correction_for_periodic_images_eV": 0.11}, {"charge": "−2", "net_spin_moment_mu_B": 0, "atoms": [{"atom": "N248", "bonds_angstrom": {"C10": 1.511, "C28": 1.515, "Si21": 2.089}, "bond_angles_degrees": [58.7, 119.3, 123.0], "iao_charge": -0.6}], "new_bonds_angstrom": {"C10–N248": 1.51, "Si21–N248": 2.09, "C28–N248": 1.52}, "largest_move_of_a_host_atom_angstrom": {"within 5 Å": 0.27, "beyond": 0.17}, "localised_orbitals": [{"eV": 1.02, "spin": "both", "filling": 1.0, "share_on_the_near_atoms": 0.77, "largest_shares": {"N248": 0.35, "C10": 0.11, "C28": 0.11}}, {"eV": 1.93, "spin": "both", "filling": 1.0, "share_on_the_near_atoms": 0.64, "largest_shares": {"C16": 0.51}}, {"eV": 2.58, "spin": "both", "filling": 1.0, "share_on_the_near_atoms": 0.79, "largest_shares": {"N248": 0.41, "C28": 0.09}}], "included_correction_for_periodic_images_eV": 0.4}], "charges_tried_and_not_held_with_the_passivant": {"r²SCAN": {"+4": "a hole lay in the stack's own filled states, wholly or in part", "+2": "a hole lay in the stack's own filled states, wholly or in part"}}, "run_times": ["r²SCAN relaxation in our DFT code, 6 runs (246 to 247 atoms): 31 to 74 s each on 16 vCPUs (AMD EPYC).", "search of the defect's forms with the learned potential PET-MAD, 2 runs (246 atoms): 174 to 201 s each on 16 vCPUs (AMD EPYC, Intel Xeon).", "r²SCAN single point with a search for lower states in our DFT code, 4 runs (246 to 247 atoms): 63 to 99 s each on 16 vCPUs (AMD EPYC).", "r²SCAN rough single points on the proposed forms in our DFT code, 3 runs (246 atoms): 55 to 164 s each on 16 vCPUs (AMD EPYC, Intel Xeon).", "HSE06 relaxation in our DFT code (247 atoms): 183 s on 16 vCPUs (AMD EPYC).", "HSE06 single point with a search for lower states in our DFT code, 4 runs (246 to 247 atoms): 26 to 31 s each on one H200.", "HSE06 relaxation in our DFT code, 6 runs (246 atoms): 14 to 29 s each on one H100.", "HSE06 relaxation in our DFT code, 2 runs (246 atoms): 12 to 18 s each on one H200.", "HISS single point with a search for lower states in our DFT code, 4 runs (246 to 247 atoms): 40 to 70 s each on one H200.", "TASK single point with a search for lower states in our DFT code, 4 runs (246 to 247 atoms): 67 to 136 s each on 16 vCPUs (AMD EPYC).", "r²SCAN relaxation in our DFT code, 10 runs (246 atoms): 12 to 19 s each on one H100.", "r²SCAN single point with a search for lower states in our DFT code, 5 runs (246 atoms): 10 to 26 s each on one H100.", "HSE06 single point with a search for lower states in our DFT code, 5 runs (246 atoms): 28 to 31 s each on one H100.", "HISS single point with a search for lower states in our DFT code, 5 runs (246 atoms): 41 to 54 s each on one H100.", "TASK single point with a search for lower states in our DFT code, 5 runs (246 atoms): 14 to 18 s each on one H100."]}